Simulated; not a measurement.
{"material": "amorphous Sr₀.₇Ta₀.₃O₁.₄₅ on 4H-SiC", "family": "amorphous insulators on GaN and silicon carbide", "design": {"channel": "4H-SiC", "host": "Sr", "guest": "Ta", "share": 0.3, "nitrogen": 0}, "what": "one cell of amorphous Sr₀.₇Ta₀.₃O₁.₄₅", "formula": "Sr28Ta12O58", "method": "Quenched from the melt with the learned potential PET-MAD, which also gave the vibrations, and relaxed with its cell in r²SCAN (our DFT code). The gap with vibrations is from one snapshot, so its difference from the gap at rest is noisy. A gap is at Γ. It passes over one filled level for every 20 anions, and up to as many empty ones that are spread over fewer than ten atoms. Our DFT code is version 0.2.0, and VASP is version 6.6.1, in our patched build r10. PET-MAD gives forces in two ways, as the gradient of its energy and by a quicker direct prediction, which needn't agree with it. This cell was quenched with the gradient, and the glasses in the method's own check against measurements with the direct forces. The optical permittivity is from r²SCAN in VASP.", "check_against_measurements": {"summary": "Barriers for holes were compared with 18 photoemission values from three groups, mostly of simple oxides on GaN. A change of insulator within one group's values was 0.63 eV off, against 1.03 eV for predicting no change, but among the metal oxides alone it was hardly better than predicting no change. Barriers for electrons failed the same check (1.6 eV off, no better than no change), and oxynitrides, the interface's own dipole and the other properties are unchecked.", "properties": {"barrier for holes": {"bar": "missed, with an error in a change of 0.63 eV, where 0.5 was allowed and predicting no change gives 1.03", "least_change_taken_as_resolved": "0.65 eV"}}, "failed": {"barrier for electrons": "an error in a change of 1.63 eV, against a bar of 0.50 and 1.60 for predicting no change"}}, "known_limit": "Against 12 measured cases on GaN and SiC, ten of this method's conduction edges were within about 0.8 eV, as often high as low. MgO's was about 3 eV too low, and that of an oxide of Al and Ti 1.5 eV too high. So a change in the barrier for electrons between insulators was no better than predicting none.", "caveats": ["By our own rule, a cell is partly crystallised if its cations' strongest Bragg peak is over half a perfect crystal's. Glassy ones have 0.15 to 0.4 of it, and some lie between.", "The hybrid's gaps of these glasses can miss those of real films by about 2 eV either way. Silica's is 9.9 eV against a measured 8.9 (Afanas'ev and Stesmans, 2000), and MgO's barriers on GaN are 2.3 eV for holes and 0.1 for electrons, against a measured 1.2 and 2.8 (Supardan and colleagues, 2019)."], "quench_ps": 13.8, "partly_crystallised": false, "density_g_cm3": 5.232, "optical_permittivity_zz": 3.14, "gap_ev": {"r2scan": 3.48, "hse06": 4.47, "dielectric_dependent_pbe0": 5.806, "dielectric_dependent_pbe0_with_vibrations": 5.742}, "cations": {"Sr": {"anions_around": 5.786, "median_bond_angstrom": 2.538}, "Ta": {"anions_around": 5.0, "median_bond_angstrom": 1.921}}, "largest_force_left_ev_angstrom": 0.025, "structure_from_learned_potential": {"lattice_angstrom": [[12.152, 0.0, 0.0], [0.0, 12.152, 0.0], [0.0, 0.0, 12.152]], "sites_fractional": [["Sr", 0.6275, 0.0538, 0.9446], ["O", 0.6461, 0.3257, 0.2737], ["O", 0.6621, 0.0838, 0.4052], ["Ta", 0.0723, 0.5134, 0.9158], ["Sr", 0.657, 0.2819, 0.4707], ["Sr", 0.8349, 0.0394, 0.6938], ["Ta", 0.9758, 0.2756, 0.4466], ["Sr", 0.8881, 0.4937, 0.5982], ["O", 0.5299, 0.7144, 0.7875], ["O", 0.3156, 0.3043, 0.6846], ["O", 0.4337, 0.1171, 0.0448], ["Sr", 0.3649, 0.1398, 0.8055], ["O", 0.0112, 0.9626, 0.8024], ["Ta", 0.3369, 0.9122, 0.3422], ["O", 0.5657, 0.2554, 0.8898], ["Sr", 0.5177, 0.0399, 0.548], ["Sr", 0.0618, 0.5697, 0.3188], ["O", 0.8255, 0.931, 0.5046], ["Sr", 0.3806, 0.5972, 0.4212], ["Ta", 0.807, 0.0392, 0.3989], ["O", 0.4055, 0.5996, 0.9217], ["O", 0.5344, 0.3635, 0.698], ["Ta", 0.8389, 0.0413, 0.1246], ["O", 0.9899, 0.7764, 0.3556], ["Ta", 0.5739, 0.8679, 0.7535], ["Sr", 0.3017, 0.6891, 0.765], ["O", 0.6579, 0.1693, 0.6386], ["O", 0.2919, 0.386, 0.4784], ["Sr", 0.5942, 0.3532, 0.0851], ["Sr", 0.8496, 0.3057, 0.9299], ["Sr", 0.1753, 0.46, 0.6247], ["O", 0.9659, 0.7115, 0.1302], ["Ta", 0.5058, 0.7119, 0.9578], ["O", 0.1913, 0.822, 0.9017], ["Sr", 0.539, 0.1303, 0.2473], ["Sr", 0.5875, 0.5562, 0.6609], ["O", 0.1918, 0.2114, 0.1227], ["Sr", 0.3824, 0.4132, 0.8459], ["O", 0.5135, 0.8703, 0.9244], ["O", 0.2892, 0.7819, 0.4083], ["Sr", 0.3087, 0.5688, 0.1057], ["O", 0.2812, 0.2657, 0.9268], ["O", 0.2482, 0.5368, 0.2856], ["O", 0.8386, 0.3657, 0.4429], ["O", 0.7807, 0.7039, 0.2518], ["Ta", 0.6542, 0.2676, 0.7589], ["Sr", 0.1046, 0.1871, 0.9405], ["O", 0.193, 0.8289, 0.6806], ["O", 0.3762, 0.53, 0.6395], ["O", 0.7149, 0.9052, 0.7851], ["O", 0.0249, 0.3708, 0.8849], ["O", 0.8767, 0.1485, 0.4931], ["Sr", 0.6731, 0.5201, 0.3628], ["O", 0.9687, 0.9324, 0.1568], ["Sr", 0.2368, 0.1695, 0.5424], ["Sr", 0.8164, 0.6026, 0.0529], ["O", 0.9322, 0.1459, 0.0569], ["O", 0.017, 0.3673, 0.3223], ["O", 0.8905, 0.1146, 0.28], ["O", 0.3991, 0.3891, 0.0581], ["O", 0.1863, 0.5365, 0.8157], ["O", 0.5546, 0.6725, 0.3553], ["O", 0.5731, 0.846, 0.6012], ["O", 0.4796, 0.9288, 0.286], ["O", 0.7878, 0.9293, 0.2712], ["Sr", 0.1107, 0.7764, 0.5147], ["O", 0.3865, 0.2469, 0.2267], ["Sr", 0.2249, 0.34, 0.3], ["Sr", 0.5945, 0.7831, 0.2072], ["O", 0.7821, 0.4169, 0.0716], ["Sr", 0.3261, 0.9246, 0.0358], ["O", 0.793, 0.9397, 0.0219], ["Sr", 0.9914, 0.825, 0.9627], ["O", 0.6314, 0.6614, 0.0245], ["O", 0.1238, 0.5194, 0.0565], ["O", 0.7374, 0.5963, 0.541], ["Sr", 0.0924, 0.0784, 0.2326], ["O", 0.5293, 0.4488, 0.489], ["O", 0.707, 0.128, 0.1229], ["Ta", 0.34, 0.2405, 0.0756], ["O", 0.9577, 0.6159, 0.9035], ["O", 0.2249, 0.033, 0.9087], ["O", 0.0975, 0.1804, 0.404], ["O", 0.4253, 0.7471, 0.0869], ["Ta", 0.1633, 0.9405, 0.7889], ["O", 0.7591, 0.1646, 0.8323], ["O", 0.5004, 0.0036, 0.7486], ["Sr", 0.8343, 0.3055, 0.2235], ["O", 0.7555, 0.3851, 0.7543], ["O", 0.0618, 0.5886, 0.5243], ["Sr", 0.7016, 0.7689, 0.4689], ["O", 0.3326, 0.0188, 0.4489], ["O", 0.4552, 0.2261, 0.516], ["Ta", 0.9041, 0.8026, 0.2364], ["O", 0.2442, 0.9472, 0.2258], ["O", 0.0312, 0.3286, 0.5758], ["Ta", 0.4165, 0.3667, 0.5716], ["O", 0.2179, 0.0553, 0.6959]]}, "structure_after_r2scan": {"lattice_angstrom": [[11.819, 0.079, 0.276], [0.079, 11.956, 0.271], [0.276, 0.271, 12.485]], "sites_fractional": [["Sr", 0.6182, 0.0564, 0.9627], ["O", 0.6568, 0.3279, 0.2923], ["O", 0.6613, 0.0516, 0.4318], ["Ta", 0.0531, 0.5187, 0.9003], ["Sr", 0.6666, 0.2718, 0.4788], ["Sr", 0.8434, 0.0498, 0.6867], ["Ta", 0.9763, 0.2733, 0.454], ["Sr", 0.8855, 0.4943, 0.6089], ["O", 0.5507, 0.7045, 0.7998], ["O", 0.3107, 0.3, 0.6846], ["O", 0.4138, 0.1045, 0.0292], ["Sr", 0.3705, 0.1391, 0.8171], ["O", 0.0187, 0.9731, 0.7797], ["Ta", 0.3369, 0.915, 0.3412], ["O", 0.5493, 0.2468, 0.8806], ["Sr", 0.4979, 0.0321, 0.5804], ["Sr", 0.0667, 0.5599, 0.3407], ["O", 0.8699, 0.9171, 0.4927], ["Sr", 0.3793, 0.5973, 0.4136], ["Ta", 0.814, 0.0282, 0.4007], ["O", 0.3949, 0.6022, 0.9155], ["O", 0.5317, 0.3566, 0.6908], ["Ta", 0.8352, 0.0492, 0.1321], ["O", 0.0109, 0.7575, 0.3191], ["Ta", 0.6052, 0.8587, 0.7727], ["Sr", 0.3118, 0.693, 0.7466], ["O", 0.6569, 0.1597, 0.6471], ["O", 0.2912, 0.393, 0.4803], ["Sr", 0.5723, 0.401, 0.1331], ["Sr", 0.827, 0.3171, 0.9298], ["Sr", 0.1717, 0.4589, 0.6337], ["O", 0.9587, 0.7478, 0.0854], ["Ta", 0.5037, 0.6975, 0.9654], ["O", 0.2431, 0.8294, 0.8727], ["Sr", 0.5396, 0.1302, 0.2827], ["Sr", 0.5914, 0.5534, 0.66], ["O", 0.1952, 0.2189, 0.1309], ["Sr", 0.3831, 0.4161, 0.8415], ["O", 0.5648, 0.849, 0.9405], ["O", 0.2854, 0.7867, 0.418], ["Sr", 0.2756, 0.5711, 0.087], ["O", 0.2761, 0.2704, 0.9282], ["O", 0.2562, 0.5315, 0.2737], ["O", 0.845, 0.3784, 0.454], ["O", 0.7914, 0.6963, 0.2356], ["Ta", 0.6507, 0.2607, 0.7589], ["Sr", 0.0947, 0.1975, 0.9505], ["O", 0.1701, 0.8224, 0.673], ["O", 0.3768, 0.5283, 0.6367], ["O", 0.7584, 0.8841, 0.7839], ["O", 0.0103, 0.3759, 0.8649], ["O", 0.8646, 0.1501, 0.4911], ["Sr", 0.6927, 0.5266, 0.3739], ["O", 0.9737, 0.9535, 0.1657], ["Sr", 0.2355, 0.1684, 0.5508], ["Sr", 0.8165, 0.6053, 0.0555], ["O", 0.9139, 0.1699, 0.0628], ["O", 0.0283, 0.3571, 0.3258], ["O", 0.8831, 0.1195, 0.2824], ["O", 0.3915, 0.3972, 0.0448], ["O", 0.1818, 0.5463, 0.8126], ["O", 0.5599, 0.6768, 0.3568], ["O", 0.5866, 0.8478, 0.6236], ["O", 0.4834, 0.9218, 0.2806], ["O", 0.7902, 0.9217, 0.2786], ["Sr", 0.0781, 0.787, 0.5117], ["O", 0.411, 0.2558, 0.2061], ["Sr", 0.2458, 0.335, 0.3042], ["Sr", 0.5945, 0.779, 0.1982], ["O", 0.7725, 0.4188, 0.0781], ["Sr", 0.301, 0.9258, 0.0338], ["O", 0.7967, 0.9485, 0.0303], ["Sr", 0.9196, 0.84, 0.905], ["O", 0.6085, 0.6187, 0.047], ["O", 0.0844, 0.5154, 0.0422], ["O", 0.742, 0.6088, 0.5399], ["Sr", 0.0937, 0.0853, 0.2463], ["O", 0.5375, 0.449, 0.4905], ["O", 0.6892, 0.1153, 0.1429], ["Ta", 0.342, 0.2424, 0.0677], ["O", 0.933, 0.6196, 0.8797], ["O", 0.2021, 0.0413, 0.8965], ["O", 0.0947, 0.1643, 0.4194], ["O", 0.4083, 0.746, 0.0797], ["Ta", 0.1783, 0.9382, 0.7757], ["O", 0.7607, 0.1635, 0.8337], ["O", 0.5261, 0.9951, 0.7801], ["Sr", 0.846, 0.3141, 0.2212], ["O", 0.7461, 0.3884, 0.7499], ["O", 0.057, 0.5896, 0.5296], ["Sr", 0.6911, 0.7836, 0.4657], ["O", 0.3385, 0.0331, 0.4314], ["O", 0.4569, 0.2248, 0.5137], ["Ta", 0.9134, 0.8043, 0.2161], ["O", 0.2427, 0.9488, 0.2294], ["O", 0.0356, 0.3184, 0.5782], ["Ta", 0.4178, 0.3668, 0.5711], ["O", 0.2804, 0.0275, 0.6857]]}, "run_times": ["r²SCAN and HSE06 on the channel's crystal in our DFT code (8 atoms): 8 s on 16 vCPUs (Intel Xeon).", "melt and quench of the insulator on the channel with PET-MAD, 10 runs (278 atoms): 995 to 1,863 s each on 16 vCPUs (AMD EPYC).", "r²SCAN relaxation of the stack in our DFT code, 10 runs (374 atoms): 281 to 1,014 s each on 16 vCPUs (AMD EPYC, Intel Xeon).", "melt, quench and vibrations of the glass with PET-MAD, on its energy's gradient, 6 runs (98 atoms): 3,534 to 4,335 s each on 4 vCPUs (AMD EPYC).", "r²SCAN relaxation of the glass in our DFT code, 6 runs (98 atoms): 167 to 680 s each on 16 vCPUs (AMD EPYC, Intel Xeon).", "levels of the glass in our DFT code, once with HSE06 and twice with dielectric-dependent PBE0, 6 runs (98 atoms): 244 to 794 s each on 16 vCPUs (AMD EPYC, Intel Xeon)."]}